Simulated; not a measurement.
{"formula": "AsP5", "space_group": "Cm", "property": "point defect", "of": {"defect": "N on P's site", "site": ["P", "2a", 0.6025, 0, 0.701]}, "method": {"name": "HSE06 supercell at one k-point, with the atoms held where r²SCAN+rVV10 left them after a search in PBEsol, and corrected for its size", "program": "VASP 6.6.1, with our DFT code for the band gap and the permittivities, and pydefect 0.10.1 for the correction"}, "notes": ["An electron that might trap itself beside it wasn't sought. Only the nearest neighbours are listed, so longer bonds may be left out."], "caution": "The crystal's structure or ground state is in some doubt; see the notes after the results.", "structure": {"cell": {"a": 10.765, "b": 3.351, "c": 8.118, "beta": 121.87}, "sites": [["As", "2a", 0, 0, 0], ["P", "2a", 0.0369, 0, 0.4886], ["P", "2a", 0.2589, 0, 0.1387], ["P", "2a", 0.4263, 0, 0.7675], ["P", "2a", 0.6025, 0, 0.701], ["P", "2a", 0.7919, 0, 0.3449]], "relaxed_in": "r²SCAN+rVV10", "starting_structure": "a calculated one from the Alexandria database"}, "values": {"host_band_gap_eV": 0.77, "stable_charges": [0], "transition_levels": []}, "ground_state": {"method": "r²SCAN+rVV10", "program": "our DFT code", "energy_above_hull_meV_per_atom": 30, "magnetic_order": "none"}, "notes_on_the_results": {"notes": ["Charges from +2 to −2 were calculated, in a supercell of 48 atoms whose images lie 10.5 Å apart. There, at one mean-value k-point, away from Γ, VASP relaxed 16 defect structures with PBEsol, and then, with r²SCAN+rVV10, the best at each charge that the defect held. A relaxation stops, often at its first step in the second functional, once it is predicted to gain under 4 meV more in the first or 8 meV in the second, and that gain is counted. One that runs out of steps may have up to 50 meV left. The size correction (after Kumagai and Oba) uses a static permittivity of 8.3 to 12.9 by axis, from our DFT code's perturbation theory with r²SCAN. That functional gives this crystal a direct gap of only 0.41 eV, so the permittivity is a rough one, from a coarse k-mesh that avoids the points of high symmetry. Of three sites it is on the one that is lowest at a charge of 0, by 0.02 and 0.48 eV in PBEsol. Its other charges were started only there, and on another site its levels may differ. Of the five sites that P has, only three were calculated.", "VASP then ran HSE06 on three of the defect's structures and on the perfect cell, with the atoms held. Those are the states that were stable in r²SCAN or might become so, and the hybrid hasn't tested any other charge. The valence-band top is the perfect cell's highest level, moved by r²SCAN's step from its k-point to the true top, and the gap of 0.8 eV is HSE06's by our DFT code.", "The defect is neutral at every Fermi level, with no level found in the gap. No positive state was found to be stable in the gap. No negative state was found to be stable in the gap (though the crossing (0/−2) lies only 0.21 eV inside the conduction band).", "Counting from the valence-band top, the study from r²SCAN+rVV10's energies, in the same gap, has no level in the gap.", "At a charge of 0, it has 3 P at 1.78 Å, where P had 3 P at 2.23 Å, and lies 0.6 Å off the site.", "The remaining notes are on the crystal's structure and ground state.", "In r²SCAN+rVV10, a gap as narrow as this crystal's is often half the real one, or less."], "on_the_method": {"known_error": "This sort of defect wasn't checked systematically, but donors' levels deeper than 0.1 eV were 0.3 eV from measured ones on average, and anion vacancies' 0.5 eV."}}, "run_times": {"this_property": ["Our DFT code, r²SCAN single point, 2 runs (6 atoms): 6 s (81 k-points) and 12 s (300 k-points) on 4 vCPUs (AMD EPYC).", "Our DFT code, r²SCAN single point with band energies (6 atoms, 200 k-points, bands at 285 k-points): 12 s on 16 vCPUs (AMD EPYC).", "Our DFT code, r²SCAN single point with band energies (6 atoms, 200 k-points, bands at 16 k-points): 11 s on 4 vCPUs (AMD EPYC).", "Our DFT code, HSE06 single point with band energies (6 atoms, 135 k-points, bands at 5 k-points): 1.9 min on 16 vCPUs (Intel Xeon).", "Our DFT code, r²SCAN single point with band energies (6 atoms, 144 k-points, bands at 4 k-points): 5 s on 4 vCPUs (AMD EPYC).", "Our DFT code, r²SCAN DFPT permittivity and Born charges with their ground state (6 atoms, 81 k-points): 38 s on 16 vCPUs (AMD EPYC).", "Our DFT code, r²SCAN DFPT Γ-point phonons with their ground state (6 atoms, 81 k-points): 2.4 min on 16 vCPUs (AMD EPYC).", "pydefect, finite-size charge corrections, 16 runs: 2 to 3 s each on 4 vCPUs (AMD EPYC), summing to 45 s.", "Its runs, timed or not, include those on the perfect crystal, and the semilocal search for the defect's structures."]}}